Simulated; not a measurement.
{"formula": "Ni2Rh3Pt4", "space_group": "C2/m", "property": "magnetic ground state among collinear orders", "method": {"name": "r²SCAN", "program": "dft", "known_error": "On metals of V to Ni other than oxides and halides in our tests, it told rightly whether a magnet has a net moment or is an antiferromagnet in 82 of 96, made strong magnets' net moments 14% too large on average, and gave moments to 13 of 22 that have no magnetic order. Its competing phases and elements may have used any of our builds. Put on one zero, their energies agreed within 0.13 meV per atom in nine of ten, but about one magnetic run in fifty ended in another state."}, "notes": ["The moments are spins alone, and a site's is that within a sphere whose radius is about 0.4 of its atom's shortest bond.", "A label such as Rh1 counts that element's sites, in the structure's order.", "The values with spin–orbit coupling rest on a further run, with no atom moved and the spins started along c. All the others leave it out.", "Moments that are too large can reverse the polarisation's sign, as they do in iron.", "In our tests r²SCAN made most magnetic metals' net moments too large, a few by over half. A weak moment can be several times too large, and even a large one may not be real.", "The magnetic orders were compared without spin–orbit coupling, which is strong on Rh, and can change which is lowest."], "caution": "Some of these results are doubtful; see the notes after them.", "structure": {"cell": {"a": 8.559, "b": 3.803, "c": 8.109, "beta": 108.16}, "sites": [["Ni", "4i", 0.3342, 0, 0.7766], ["Rh", "2a", 0, 0, 0], ["Rh", "4i", 0.331, 0, 0.448], ["Pt", "4i", 0.0005, 0, 0.3299], ["Pt", "4i", 0.3308, 0, 0.112]], "relaxed_in": "r²SCAN", "starting_structure": "a calculated one from the Alexandria database"}, "values": {"magnetic_order": "ferromagnetic", "kind_of_order_is_decided_in_this_method": true, "net_moment_μB_per_formula_unit": 5.47, "magnetisation_T": 0.51, "site_moments_μB": {"Ni": 1.03, "Rh1": 0.88, "Rh2": 0.73, "Pt1": 0.33, "Pt2": 0.34}, "spin_polarisation_at_fermi_level_percent": -15, "with_spin_orbit": {"sizes_of_spin_moments_μB": {"Ni": 1.0, "Rh": {"from": 0.71, "to": 0.81}, "Pt": 0.31}, "net_spin_moment_μB_per_formula_unit": 5.22}, "without_it_on_the_same_k_points": {"sizes_of_spin_moments_μB": {"Ni": 1.04, "Rh": {"from": 0.75, "to": 0.9}, "Pt": 0.34}, "net_spin_moment_μB_per_formula_unit": 5.55}, "list_of_orders": [{"order": "parallel spins", "energy_meV_per_magnetic_atom": 0}, {"order": "spins opposed in none of the Ni–Ni pairs at 3.80 Å, none of the Ni–Rh1 pairs at 3.83 Å and all of the Ni–Ni pairs at 4.67 Å (0.8 μB on only 1/3 of the Rh)", "energy_meV_per_magnetic_atom": 26}, {"order": "spins opposed in none of the Rh2–Rh2 pairs at 2.64 Å, all at 2.75 Å, none of the Ni–Ni pairs at 3.80 Å, all of the Ni–Rh1 pairs at 3.83 Å and none of the Ni–Ni pairs at 4.67 Å (0.4 μB on Rh)", "energy_meV_per_magnetic_atom": 27}]}, "ground_state": {"method": "r²SCAN", "program": "dft", "energy_above_hull_meV_per_atom": 30}, "notes_on_the_results": {"notes": ["By their coarse meshes of k-points, the list's energies can be several meV off.", "The polarisation is averaged over about 0.1 eV, and is negative since it favours the minority spin.", "This is the lowest state found from 27 collinear starts. The list's distances and energies, per Ni or Rh atom, are from rougher runs with fewer k-points, on the structure relaxed from parallel spins. With the two compared states relaxed and with the full k-points, the best other state lies 22 meV per Ni or Rh atom higher. The list leaves out further states, from +40 up."]}}